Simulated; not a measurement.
{"formula": "WO3", "space_group": "Pbcm", "property": "surface energy and band edges", "of": {"face": "(0 0 1)", "termination": "half a plane of O, with WO2 at 1.87 Å beneath it as cut"}, "method": {"name": "r²SCAN on a slab, with HSE06 for the band edges that are marked so", "program": "dft", "known_error": "In our tests on ten faces, ionisation energies were on average 0.4 eV off in HSE06 and 0.8 in r²SCAN, and up to 1.1 and 1.7 too low (MgO), and seven faces' affinities 0.3 and 0.4 eV off on average, and up to 0.9 and 1.2; the surface energy is untested."}, "notes": ["The cut leaves half of one plane on each side, and a face that ends in a whole plane can have very different values.", "The cut breaks 6.7 W–O (1.89 Å) bonds per nm², for the two new faces together.", "The slab is bare and stoichiometric. A learned potential (PET-OMat) chose its cut and starting positions, from which r²SCAN relaxed it, with its middle held. A reconstruction may have been missed.", "The values leave out spin–orbit coupling.", "The remaining notes are on the crystal's structure and ground state.", "A real form can lie above another if it is made at high pressure or temperature. DFT can also misrank two forms, as r²SCAN puts rutile above anatase, and hcp Co above bcc.", "The gap in r²SCAN is typically 20 to 30% too narrow, by our tests."], "caution": "Some of these results are doubtful; see the notes after them.", "structure": {"cell": {"a": 3.874, "b": 7.728, "c": 7.461}, "sites": [["W", "4d", 0.0495, 0.2182, 0.25], ["O", "4c", 0.9957, 0.25, 0], ["O", "4d", 0.005, 0.9905, 0.25], ["O", "4d", 0.4958, 0.7374, 0.25]], "relaxed_in": "r²SCAN", "starting_structure": "a calculated one from the Materials Project", "slab": {"atoms": 96, "thickness_A": 22.4, "surface_cell": {"a": 7.75, "b": 7.73, "gamma": 90.0}}}, "values": {"surface_energy_J_per_m2": null, "ionisation_energy_eV": 7.88, "electron_affinity_eV": 5.98, "ionisation_energy_hse06_eV": 8.62, "electron_affinity_hse06_eV": 5.85, "gap_at_face_eV": 1.9, "tensile_surface_stress_averaged_over_directions_N_per_m": 4.9, "outer_atoms_move_out_from_slab_middle_A": {"O": 0.17}}, "measured": ["Measured on WO3 (P21/c): electron affinity 6.4 eV."], "ground_state": {"method": "r²SCAN", "program": "dft", "energy_above_hull_meV_per_atom": 7, "magnetic_order": "none"}, "notes_on_the_results": {"notes": ["Relaxed in a learned potential, the crystal would itself distort in this face's cell. That may have lowered the surface energy by up to 0.12 J/m², so it isn't given as a value. The slab's free planes may have distorted too, so its other values are less sure.", "The surface energy isn't converged with thickness: a thinner slab gives 1.02 J/m².", "The surface stress isn't converged with thickness: a thinner slab gives 3.1 N/m.", "The remaining notes are on the crystal's structure and ground state.", "The crystal's relaxation began in space group P2_1/c with 16 atoms in the primitive cell, and ended within 0.03 Å of the higher symmetry of space group Pbcm.", "The crystal lies 7 meV per atom above another structure of this formula, a measured one (COD 2106293) in space group P-1."]}, "run_times": {"this_property": ["The learned potential PET-OMat, first guess at the structure, which DFT may not use (16 atoms): 10 s on 4 vCPUs (AMD EPYC).", "The learned potential PET-OMat, screening and relaxations of candidate slabs, 4 runs (at most 128 atoms): from 2.6 min (1 face) to 9.3 min (12 faces) on 16 vCPUs (AMD EPYC), summing to 19 min.", "r²SCAN relaxation in a fixed cell, 8 runs (cell with vacuum): from 21 s (32 atoms, 15 k-points, 7 steps) to 1.7 min (96 atoms, 6 k-points, 8 steps) on 16 vCPUs, summing to 6.8 min.", "r²SCAN single point, 10 runs (cell with vacuum): from 9 s (32 atoms, 18 k-points) to 44 s (96 atoms, 9 k-points) on 16 vCPUs, summing to 4.3 min.", "r²SCAN single point, 5 runs: from 9 s (16 atoms, 63 k-points) to 23 s (32 atoms, 8 k-points, cell with vacuum) on 4 vCPUs (AMD EPYC), summing to 76 s.", "r²SCAN single point with band energies, 4 runs (cell with vacuum): from 46 s (48 atoms, 18 k-points, bands at 35 k-points) to 86 s (96 atoms, 9 k-points, bands at 16 k-points) on 16 vCPUs (AMD EPYC), summing to 4.5 min.", "r²SCAN single point with band energies, 2 runs (16 atoms, bands at 1 k-point): 7 s (54 k-points) and 8 s (45 k-points) on 4 vCPUs (AMD EPYC).", "HSE06 single point (16 atoms, 54 k-points): 20 s on 16 vCPUs (AMD EPYC).", "HSE06 single point, 3 runs (cell with vacuum): from 4.5 min (32 atoms, 8 k-points) to 22 min (64 atoms, 4 k-points) on 16 vCPUs, summing to 44 min.", "Together these used 21 vCPU-hours.", "These runs were for 4 cuts of its faces together."]}}